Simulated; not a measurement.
{"formula": "CaY2SnO6", "space_group": "R3", "property": "Bader charges", "method": {"name": "r²SCAN, with Bader's analysis of the density", "program": "our DFT code", "known_error": "In our tests on over 100 crystals, our DFT code's and VASP's mean charges of an element differed by 0.01 e in the median, and by about 0.3 e at most, in perchlorates, where our DFT code's match a calculation with all the electrons."}, "notes": ["A Bader charge is not an oxidation state: in a salt it's usually smaller, and in an alloy it also counts how the atoms share the space.", "Our own script averages the atoms' charges, and gives any maximum of the density on a bond between two like atoms of a non-metal or metalloid to those atoms.", "The values leave out spin–orbit coupling.", "The remaining notes are on the crystal's structure and ground state.", "The gap in r²SCAN is typically 20 to 30% too narrow, by our tests."], "structure": {"cell": {"a": 5.678, "c": 14.918}, "sites": [["Ca", "3a", 0, 0, 0], ["Y", "3a", 0, 0, 0.2184], ["Y", "3a", 0, 0, 0.7219], ["Sn", "3a", 0, 0, 0.5111], ["O", "9b", 0.0051, 0.3704, 0.7792], ["O", "9b", 0.0553, 0.6689, 0.2723]], "relaxed_in": "r²SCAN", "starting_structure": "a calculated one from the Alexandria database"}, "values": {"mean_charges_e": {"Ca": 1.57, "Y": 2.23, "Sn": 2.51, "O": -1.43}, "mean_basin_volumes_Å3": {"Ca": 11.7, "Y": 12.9, "Sn": 10.4, "O": 15.1}}, "ground_state": {"method": "r²SCAN", "program": "our DFT code", "energy_above_hull_meV_per_atom": 58, "magnetic_order": "none"}, "run_times": {"this_property": ["Our DFT code, r²SCAN single point with Bader charges (10 atoms, 320 k-points): 18 s on 4 vCPUs (AMD EPYC)."]}}